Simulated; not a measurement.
{"conductor": "Au (fcc)", "space_group": "Fm-3m (225)", "shape": "a free-standing wire along [100]", "atoms_in_the_bare_cut's_repeat": "Au14", "nominal_diameter_nm_at_r²SCAN's_lattice": 0.87, "series": ["The wires of Au (fcc) along [100]", "Conductors' bare wires of about 0.8 nm in diameter"], "about": "The ballistic conductance counts the channels that are open along the current, with the atoms at rest. It's the most that this perfect periodic structure could pass, with ideal contacts, and isn't a resistivity: a real line conducts far less once it's longer than a mean free path, and roughness can scatter its surface's states most.", "method": "Plane-wave PAW DFT in VASP, in r²SCAN, PBEsol, RPBE and PBEsol+SOC, at 450 eV, with the datasets Au, about 11 Å of vacuum and no dipole correction. The structure is r²SCAN's, and in PBEsol and RPBE it's scaled evenly to that method's own bulk volume, without being relaxed again. PBEsol+SOC adds spin–orbit coupling to PBEsol's converged potential, without further self-consistency. The self-consistent run, which gives the work function, has a Gaussian smearing of 0.06 eV, and k-points that span 60 Å or more. In its fixed potential we took the bands and their slopes at 48 k-points in r²SCAN, on a mesh that is 3 times as fine near the Fermi level. Our own script then continued each level linearly across its cell of that mesh, found the chemical potential at 300 K, and averaged the number of open channels over the electrons' energies. The bulk's values are calculated likewise, along the same direction. The nominal diameter and cross-section are those of a cylinder that holds the conductor's atoms at the bulk's mean volume for an atom. The excess energy is at 0 K, over as much of the bulk crystal as its atoms make. 1 fΩ m² is 10⁻¹⁵ Ω m², and one quantum is 77.5 µS.", "structure_found_by": "Of the round cuts of about this diameter through the crystal, we took the one that breaks the fewest bonds for its girth, by a count of bonds and not by DFT. It keeps r²SCAN's bulk lattice along its axis, in the shortest repeat. PBEsol relaxed all its atoms, both as cut and from a shaken start with no symmetry. The shaken one ended no lower, to within 6 meV, so r²SCAN then relaxed the other. Longer repeats and other packings weren't searched, so it needn't be the lowest form, and a real wire might reconstruct or break up. r²SCAN's relaxation has 0.1 eV of smearing, and k-points that span 40 Å or more. With those it also tried a start with parallel moments and one with mixed signs. No moment of 0.1 μB stayed that lowers the cell by 3 meV, so the final runs start with no spin. r²SCAN was also searched again with its final run's settings, from parallel and mixed moments, and the lowest settled state is taken if it's over 3 meV lower, in that method alone and with no further relaxation.", "tests": "Our sums gave free electrons' exact conductance within 1% in one, two and three dimensions, but they can miscount at a node or a small gap, usually upwards, unless the mesh there is very fine. Several metals' bulk conductances are within about 1% of those that a second code, our DFT code, gave by another method, and CoSi's and CuAl2's within 3%. A finer mesh moved most tested bulks' by at most about 1%. In six wires, of Cu, Ru, Mo, NiAl, CoSi and NbAs, a cutoff of 600 eV, 5 Å more vacuum or denser k-points in the self-consistent run moved r²SCAN's conductance by at most 1.3%, its excess energy by 0.2% and its work function by 0.09 eV (2%). Two other settings matter more. ", "lab_check": "The conductance hasn't been checked against measurements. The work functions missed our check, on 24 clean faces of ten elements, in films of 1.5 nm or more, against Derry, Kern and Worth's recommended values (as arXiv:1902.07811 quotes them). On average r²SCAN's were 0.28 eV (5.9%) off, PBEsol's 0.20 eV (4.2%) and RPBE's 0.41 eV (8.7%), mostly too low, where our mark was 5%. Their changes between faces were 38 to 43% off, against a mark of 35%, though about 89% had the right sign.", "doubts": ["Some of these results are doubtful; see the notes after them."], "results": {"r²SCAN": {"ballistic_conductance_along": {"[100]": {"in_quanta_of_2e2_over_h": 7.95, "per_area_of_the_cross_section_per_fOhm_m2": 1.03, "the_bulk's_per_fOhm_m2": 0.867, "over_the_bulk's": 1.19, "quanta_with_the_chemical_potential_shifted_by_eV": {"-0.2": 6.95, "-0.1": 7.88, "+0.1": 7.6, "+0.2": 3.99}, "conductivity_over_the_bulk's_if_all_states_had_one_lifetime": 0.995}}, "density_of_states_at_the_chemical_potential_per_eV_and_atom_of_the_conductor": 0.353, "the_bulk's_density_of_states": 0.27, "work_function_eV": 5.28, "excess_energy_eV_per_atom": 0.592, "excess_energy_per_nominal_surface_J_m2": 1.18}, "PBEsol": {"lengths_scaled_by": 0.9891, "ballistic_conductance_along": {"[100]": {"in_quanta_of_2e2_over_h": 7.93, "per_area_of_the_cross_section_per_fOhm_m2": 1.05, "the_bulk's_per_fOhm_m2": 0.883, "over_the_bulk's": 1.19, "quanta_with_the_chemical_potential_shifted_by_eV": {"-0.2": 7.0, "-0.1": 7.88, "+0.1": 7.39, "+0.2": 3.35}, "conductivity_over_the_bulk's_if_all_states_had_one_lifetime": 0.979}}, "density_of_states_at_the_chemical_potential_per_eV_and_atom_of_the_conductor": 0.376, "the_bulk's_density_of_states": 0.284, "work_function_eV": 5.38, "excess_energy_eV_per_atom": 0.672, "excess_energy_per_nominal_surface_J_m2": 1.36}, "RPBE": {"lengths_scaled_by": 1.0173, "ballistic_conductance_along": {"[100]": {"in_quanta_of_2e2_over_h": 7.92, "per_area_of_the_cross_section_per_fOhm_m2": 0.995, "the_bulk's_per_fOhm_m2": 0.839, "over_the_bulk's": 1.19, "quanta_with_the_chemical_potential_shifted_by_eV": {"-0.2": 6.54, "-0.1": 7.72, "+0.1": 7.37, "+0.2": 3.35}, "conductivity_over_the_bulk's_if_all_states_had_one_lifetime": 0.984}}, "density_of_states_at_the_chemical_potential_per_eV_and_atom_of_the_conductor": 0.395, "the_bulk's_density_of_states": 0.295, "work_function_eV": 5.1, "excess_energy_eV_per_atom": 0.384, "excess_energy_per_nominal_surface_J_m2": 0.74}, "PBEsol+SOC": {"lengths_scaled_by": 0.9891, "ballistic_conductance_along": {"[100]": {"in_quanta_of_2e2_over_h": 7.73, "per_area_of_the_cross_section_per_fOhm_m2": 1.03, "the_bulk's_per_fOhm_m2": 0.883, "over_the_bulk's": 1.16, "quanta_with_the_chemical_potential_shifted_by_eV": {"-0.2": 5.31, "-0.1": 7.02, "+0.1": 6.36, "+0.2": 3.34}, "conductivity_over_the_bulk's_if_all_states_had_one_lifetime": 0.891}}, "density_of_states_at_the_chemical_potential_per_eV_and_atom_of_the_conductor": 0.46, "the_bulk's_density_of_states": 0.3}}, "agreement_on_the_conductance_per_area": {"[100]": {"range_across_methods_as_percent_of_their_mean": 6, "it_is": "above the bulk's in every method"}}, "inside_the_wire": {"about": "In r²SCAN. The shares of the conductance along [100] weigh each state by its projections on the atoms' spheres, which favour d orbitals.", "a_bond_joins_atoms_of_the_ideal_cut_within_A": 3.5, "percent_of_the_bulk's_bonds_lost": 33, "mean_change_in_a_bond's_length_percent": 2.3, "widest_distance_across_between_nuclei_A": 7.4, "percent_of_atoms_that_lost_a_bond": 86, "percent_of_the_conductance_on_those": 84}, "structure_in_r²SCAN": {"repeat_A": [[4.1272, 0.0, 0.0]], "currents'_directions": {"[100]": [1.0, 0.0, 0.0]}, "atoms_A": [["Au", 0.0, 4.103, 7.637], ["Au", 2.063, 5.477, 9.008], ["Au", 2.064, 4.497, 5.515], ["Au", 2.064, 2.626, 9.231], ["Au", -0.001, 7.599, 8.618], ["Au", 2.065, 1.731, 6.467], ["Au", 0.0, 3.882, 10.487], ["Au", 0.001, 2.792, 5.068], ["Au", 0.001, 1.234, 8.155], ["Au", -0.001, 6.646, 11.382], ["Au", 0.0, 6.207, 5.717], ["Au", 2.062, 8.045, 10.323], ["Au", 2.063, 4.958, 11.879], ["Au", 2.063, 7.402, 6.907]]}, "notes_on_the_results": {"doubts": ["An atom moved by 1.2 Å from the ideal cut, so this has partly rebuilt itself, and may no longer have the named faces or the crystal's packing."]}, "run_times": ["r²SCAN relaxation of a bulk crystal, in VASP, 2 runs (1 atoms): 11 to 29 s each on 16 vCPUs (AMD EPYC, Intel Xeon).", "r²SCAN bands of a bulk crystal, in VASP (1 atoms): 140 s on 16 vCPUs (AMD EPYC).", "PBEsol relaxation of a bulk crystal, in VASP, 2 runs (1 atoms): 5 to 12 s each on 16 vCPUs (AMD EPYC).", "PBEsol bands of a bulk crystal, in VASP (1 atoms): 50 s on 16 vCPUs (AMD EPYC).", "RPBE relaxation of a bulk crystal, in VASP, 2 runs (1 atoms): 8 to 11 s each on 16 vCPUs (AMD EPYC).", "RPBE bands of a bulk crystal, in VASP (1 atoms): 76 s on 16 vCPUs (Intel Xeon).", "PBEsol bands with spin–orbit coupling of a bulk crystal, in VASP (1 atoms): 169 s on 16 vCPUs (Intel Xeon).", "PBEsol relaxation of a wire, in VASP, 2 runs (14 atoms): 399 to 400 s each on 32 vCPUs (AMD EPYC, Intel Xeon).", "r²SCAN relaxation of a wire, in VASP, which ended unfinished (14 atoms): 1,414 s on 32 vCPUs (Intel Xeon).", "r²SCAN relaxation of a wire, in VASP (14 atoms): 341 s on 32 vCPUs (AMD EPYC).", "r²SCAN single point of a wire, in VASP, 4 runs (14 atoms): 266 to 854 s each on 32 vCPUs (AMD EPYC, Intel Xeon).", "r²SCAN bands of a wire, in VASP (14 atoms): 535 s on 32 vCPUs (AMD EPYC).", "r²SCAN single point of a bulk crystal, in VASP (1 atoms): 58 s on 16 vCPUs (AMD EPYC).", "PBEsol bands of a wire, in VASP (14 atoms): 318 s on 32 vCPUs (Intel Xeon).", "PBEsol single point of a bulk crystal, in VASP (1 atoms): 14 s on 16 vCPUs (AMD EPYC).", "RPBE bands of a wire, in VASP (14 atoms): 386 s on 32 vCPUs (AMD EPYC).", "RPBE single point of a bulk crystal, in VASP (1 atoms): 17 s on 16 vCPUs (Intel Xeon).", "PBEsol bands with spin–orbit coupling of a wire, in VASP (14 atoms): 1,426 s on 32 vCPUs (AMD EPYC)."]}